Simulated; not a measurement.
{"material": "K₀.₅Na₀.₅NbO₃/Ba₀.₅Ca₀.₅TiO₃ on PbZr₀.₂₅Ti₀.₇₅O₃(001)", "family": "junctions of perovskite oxides", "design": {"substrate": "PbZr0.25Ti0.75O3", "face": "001", "first": "K0.5Na0.5NbO3", "second": "Ba0.5Ca0.5TiO3"}, "junction": "K₀.₅Na₀.₅NbO₃/Ba₀.₅Ca₀.₅TiO₃ on PbZr₀.₂₅Ti₀.₇₅O₃(001)", "structure": "perovskite", "substrate": "PbZr₀.₂₅Ti₀.₇₅O₃", "face": "(001)", "method": {"program": "dft", "version": "0.2.0 for most permittivities and relaxations of superlattices", "settings": "PAW at 520 eV. Each layer is relaxed in r²SCAN as a strained bulk crystal. Its band edges are those of a dielectric-dependent hybrid, which is PBE0 with its share of exact exchange set once to the inverse of the layer's electronic permittivity in r²SCAN. r²SCAN adds the shifts from a finer k-mesh and from spin–orbit coupling. The potentials at the atoms of an r²SCAN superlattice line up the two layers, whose middles are held while the interfaces relax, and the barriers are the mean of its two interfaces'."}, "check_against_measurements": {"summary": "The barrier for holes was compared with five measured junctions (Schafranek et al., 2011; Treske et al., 2015; Baniecki et al., 2017; Kim et al., 2019; Hoffmann et al., 2026), which are too few for a verdict. Two of the five are photoemission values that their authors think 0.3 and 0.4 eV too small, and two more junctions were left out since laboratories disagree. Its mean error was 0.58 eV in a value, more than the measured values' mean size of 0.34 eV, and 0.43 eV in a change between two junctions, which beats predicting no change (0.73 eV) only through one of the five. Two barriers calculated as 1.1 eV were measured as 0.16 and 0.30 eV, and one calculated as −0.54 eV as 0.15 eV. HSE06, which hadn't been chosen beforehand, did better on the same five, with 0.37 eV in a value and 0.16 eV in a change. The barrier for electrons did worse than predicting no change, with a mean error of 1.2 eV on six junctions, whose values were derived from valence offsets and gaps, or from tunnelling fits that their authors call underestimates (Kim et al., 2017 and 2019; Cho et al., 2021). Alloys and the gaps are unchecked.", "properties": {"barrier for holes": {"bar": "missed, with too few cases, an error in a change of 0.43 eV, against a bar of 0.35 and 0.73 for predicting no change, and an error in a value of 0.58 eV, against a bar of 0.17", "least_change_taken_as_resolved": "0.75 eV"}}, "failed": {"barrier for electrons": "an error in a change of 0.83 eV, against a bar of 0.13 and 0.27 for predicting no change"}}, "warnings": "An alloy is one small ordered cell, the interfaces are undoped, and the atoms don't vibrate. Whether a layer could be grown, or would relax its strain, separate or take another structure, is untested. Each bulk layer keeps a centre of inversion, so a ferroelectric is calculated unpolarised. The superlattice's free planes can polarise. In five junctions with a titanate, barring their moves in the plane changed the r²SCAN line-up by up to 0.05 eV. Relaxed in the DFT code's r²SCAN, eleven alloys' lattice constants lay from 0.1% below to 0.8% above the interpolated ones, so an alloy's strains can be out by that much. Two B cations in equal amounts are in rock-salt order, whose gap may be far from a random alloy's. The layers share an AO plane at one interface and a BO₂ plane at the other, and the barriers are the mean of the two. Those planes leave no charge even where the cations' valences differ, so any electron gas is left out.", "definitions": "The barrier for electrons is the second layer's conduction edge less the first's, and that for holes is the first's valence edge less the second's. Of the four methods, the last is the result, and the only one that the check against measurements speaks of. The substrate only sets the lattice in the plane. Strain is positive under tension, against a lattice that in an alloy is interpolated linearly between calculated ones.", "barriers_from_the_first_layer_into_the_second_eV": {"r²SCAN": {"electrons": 0.317, "holes": -0.083}, "HSE06": {"electrons": 0.509, "holes": -0.088}, "dielectric-dependent hybrid": {"electrons": 0.422, "holes": -0.129}, "that hybrid with spin–orbit coupling": {"electrons": 0.456, "holes": -0.125}}, "calculated_alignment": "staggered (type II)", "layers": [{"material": "K₀.₅Na₀.₅NbO₃", "is_an_ordered_model_of_an_alloy": true, "strains_along_the_cell_vectors_in_the_plane_percent": [1.13, 1.13], "principal_strains_in_the_plane_percent": [1.13, 1.13], "strain_along_the_growth_percent": 0.69, "mean_bonds_A": {"Nb–O": 1.989}, "mean_B_O_B_angles_degrees": {"in the plane": 179.0, "across the plane": 179.9}, "electronic_permittivity_r2scan": 5.6, "share_of_exact_exchange": 0.179, "orbitals_of_the_edges_r2scan": {"valence": {"O 2p": 1.0}, "conduction": {"Nb 4d": 0.999}}, "gap_eV": {"r²SCAN": 1.993, "HSE06": 2.877, "dielectric-dependent hybrid": 3.022, "that hybrid with spin–orbit coupling": 2.979}, "structure_before_relaxing_A": {"symbols": ["O", "O", "O", "O", "O", "O", "O", "O", "O", "O", "O", "O", "Nb", "Nb", "Nb", "Nb", "K", "Na", "K", "Na"], "cell": [[5.635, 0.0, 0.0], [0.0, 5.635, 0.0], [0.0, 0.0, 7.827022]], "positions": [[1.267875, 1.549625, -0.195675], [4.085375, 1.267875, 0.195675], [1.549625, 4.367125, -0.195675], [4.367125, 4.085375, 0.195675], [0.28175, 0.0, 1.956755], [2.53575, 2.8175, 1.956755], [1.267875, 1.549625, 4.109186], [4.085375, 1.267875, 3.717835], [1.549625, 4.367125, 4.109186], [4.367125, 4.085375, 3.717835], [-0.28175, 0.0, 5.870266], [3.09925, 2.8175, 5.870266], [0.0, 0.0, 0.0], [2.8175, 2.8175, 0.0], [0.0, 0.0, 3.913511], [2.8175, 2.8175, 3.913511], [2.8175, 0.0, 1.956755], [0.0, 2.8175, 1.956755], [2.8175, 0.0, 5.870266], [0.0, 2.8175, 5.870266]]}, "structure_after_relaxing_A": {"symbols": ["O", "O", "O", "O", "O", "O", "O", "O", "O", "O", "O", "O", "Nb", "Nb", "Nb", "Nb", "K", "Na", "K", "Na"], "cell": [[5.635, 0.0, 0.0], [0.0, 5.635, 0.0], [0.0, 0.0, 7.93442]], "positions": [[1.396559, 1.420943, 7.932411], [4.238654, 1.421152, 0.000461], [1.396346, 4.213848, 7.933959], [4.238441, 4.214057, 0.002009], [0.001511, 0.001278, 1.983605], [2.815451, 2.816546, 1.983605], [1.396559, 1.420943, 3.96922], [4.238654, 1.421152, 3.966749], [1.396346, 4.213848, 3.967671], [4.238441, 4.214057, 3.965201], [5.633489, -0.001278, 5.950815], [2.819549, 2.818454, 5.950815], [0.0, 0.0, 0.0], [2.8175, 2.8175, -0.0], [0.0, 0.0, 3.96721], [2.8175, 2.8175, 3.96721], [2.817523, -2.7e-05, 1.983605], [0.000217, 2.817504, 1.983605], [2.817477, 2.7e-05, 5.950815], [-0.000217, 2.817496, 5.950815]]}}, {"material": "Ba₀.₅Ca₀.₅TiO₃", "is_an_ordered_model_of_an_alloy": true, "strains_along_the_cell_vectors_in_the_plane_percent": [1.99, 1.99], "principal_strains_in_the_plane_percent": [1.99, 1.99], "strain_along_the_growth_percent": -0.79, "mean_bonds_A": {"Ti–O": 1.979}, "mean_B_O_B_angles_degrees": {"in the plane": 174.8, "across the plane": 170.0}, "electronic_permittivity_r2scan": 5.88, "share_of_exact_exchange": 0.17, "orbitals_of_the_edges_r2scan": {"valence": {"O 2p": 0.996}, "conduction": {"O 2p": 0.01, "Ti 3d": 0.988}}, "gap_eV": {"r²SCAN": 2.227, "HSE06": 3.297, "dielectric-dependent hybrid": 3.315, "that hybrid with spin–orbit coupling": 3.31}, "structure_before_relaxing_A": {"symbols": ["O", "O", "O", "O", "O", "O", "O", "O", "O", "O", "O", "O", "Ti", "Ti", "Ti", "Ti", "Ba", "Ca", "Ba", "Ca"], "cell": [[5.635, 0.0, 0.0], [0.0, 5.635, 0.0], [0.0, 0.0, 7.72113]], "positions": [[1.267875, 1.549625, -0.193041], [4.085375, 1.267875, 0.193041], [1.549625, 4.367125, -0.193041], [4.367125, 4.085375, 0.193041], [0.281731, 0.0, 1.930282], [2.535769, 2.8175, 1.930282], [1.267875, 1.549625, 4.053606], [4.085375, 1.267875, 3.667523], [1.549625, 4.367125, 4.053606], [4.367125, 4.085375, 3.667523], [-0.281731, 0.0, 5.790847], [3.099231, 2.8175, 5.790847], [0.0, 0.0, 0.0], [2.8175, 2.8175, 0.0], [0.0, 0.0, 3.860565], [2.8175, 2.8175, 3.860565], [2.8175, 0.0, 1.930282], [0.0, 2.8175, 1.930282], [2.8175, 0.0, 5.790847], [0.0, 2.8175, 5.790847]]}, "structure_after_relaxing_A": {"symbols": ["O", "O", "O", "O", "O", "O", "O", "O", "O", "O", "O", "O", "Ti", "Ti", "Ti", "Ti", "Ba", "Ca", "Ba", "Ca"], "cell": [[5.635, 0.0, 0.0], [0.0, 5.635, 0.0], [0.0, 0.0, 7.750931]], "positions": [[1.348656, 1.468867, 7.610897], [4.23964, 1.422179, 0.001788], [1.39536, 4.212821, 7.749142], [4.286344, 4.166133, 0.140033], [0.079703, 0.147703, 1.937733], [2.666752, 2.739691, 1.937733], [1.348656, 1.468867, 4.015499], [4.23964, 1.422179, 3.873677], [1.39536, 4.212821, 3.877254], [4.286344, 4.166133, 3.735432], [5.555297, -0.147703, 5.813198], [2.968248, 2.895309, 5.813198], [-0.0, 0.0, -0.0], [2.8175, 2.8175, -0.0], [-0.0, 0.0, 3.875465], [2.8175, 2.8175, 3.875465], [2.825897, -0.008577, 1.937733], [0.056921, 2.760351, 1.937733], [2.809103, 0.008577, 5.813198], [-0.056921, 2.874649, 5.813198]]}}], "superlattice": {"thicknesses_A": {"Ba₀.₅Ca₀.₅TiO₃": 21.3, "K₀.₅Na₀.₅NbO₃": 25.8}, "atoms_held": [1, 3, 6, 8, 11, 14, 17, 20, 23, 26, 29, 31, 34, 36, 39, 42, 45, 48, 51, 53, 56, 59, 63, 66, 70, 73, 76, 79, 82, 85, 89, 92, 95, 98, 102, 105, 108, 111, 115, 118], "structure_before_relaxing_A": {"symbols": ["O", "O", "O", "O", "O", "O", "O", "O", "O", "O", "O", "O", "O", "O", "O", "O", "O", "O", "O", "O", "O", "O", "O", "O", "O", "O", "O", "O", "O", "O", "O", "O", "O", "Ti", "Ti", "Ti", "Ti", "Ti", "Ti", "Ti", "Ti", "Ti", "Ti", "Ti", "Ba", "Ba", "Ba", "Ca", "Ca", "Ca", "Ba", "Ba", "Ca", "Ca", "Ca", "O", "O", "O", "O", "O", "O", "O", "O", "O", "O", "O", "O", "O", "O", "O", "O", "O", "O", "O", "O", "O", "O", "O", "O", "O", "O", "O", "O", "O", "O", "O", "O", "O", "O", "O", "O", "O", "O", "O", "Nb", "Nb", "Nb", "Nb", "Nb", "Nb", "Nb", "Nb", "Nb", "Nb", "Nb", "Nb", "Nb", "K", "K", "K", "Na", "Na", "Na", "K", "K", "K", "K", "Na", "Na", "Na"], "cell": [[5.635, 0.0, 0.0], [0.0, 5.635, 0.0], [0.0, 0.0, 47.101925]], "positions": [[1.348656, 1.468867, 46.961891], [1.348656, 1.468867, 7.610897], [1.348656, 1.468867, 15.361828], [4.23964, 1.422179, 7.752719], [4.23964, 1.422179, 15.50365], [1.39536, 4.212821, 47.100136], [1.39536, 4.212821, 7.749142], [1.39536, 4.212821, 15.500073], [4.286344, 4.166133, 7.890964], [4.286344, 4.166133, 15.641895], [0.079703, 0.147703, 1.937733], [0.079703, 0.147703, 9.688664], [0.079703, 0.147703, 17.439595], [2.666752, 2.739691, 1.937733], [2.666752, 2.739691, 9.688664], [2.666752, 2.739691, 17.439595], [1.348656, 1.468867, 4.015499], [1.348656, 1.468867, 11.76643], [1.348656, 1.468867, 19.517361], [4.23964, 1.422179, 3.873677], [4.23964, 1.422179, 11.624608], [4.23964, 1.422179, 19.375539], [1.39536, 4.212821, 3.877254], [1.39536, 4.212821, 11.628185], [1.39536, 4.212821, 19.379116], [4.286344, 4.166133, 3.735432], [4.286344, 4.166133, 11.486363], [4.286344, 4.166133, 19.237294], [5.555297, 5.487297, 5.813198], [5.555297, 5.487297, 13.564129], [2.968248, 2.895309, 5.813198], [2.968248, 2.895309, 13.564129], [2.968248, 2.895309, 21.31506], [0.0, 0.0, 0.0], [0.0, 0.0, 7.750931], [0.0, 0.0, 15.501862], [2.8175, 2.8175, 7.750931], [2.8175, 2.8175, 15.501862], [0.0, 0.0, 3.875465], [0.0, 0.0, 11.626396], [0.0, 0.0, 19.377327], [2.8175, 2.8175, 3.875465], [2.8175, 2.8175, 11.626396], [2.8175, 2.8175, 19.377327], [2.825897, 5.626423, 1.937733], [2.825897, 5.626423, 9.688664], [2.825897, 5.626423, 17.439595], [0.056921, 2.760351, 1.937733], [0.056921, 2.760351, 9.688664], [0.056921, 2.760351, 17.439595], [2.809103, 0.008577, 5.813198], [2.809103, 0.008577, 13.564129], [5.578079, 2.874649, 5.813198], [5.578079, 2.874649, 13.564129], [5.578079, 2.874649, 21.31506], [1.396559, 1.420943, 23.296656], [1.396559, 1.420943, 31.231076], [1.396559, 1.420943, 39.165496], [4.238654, 1.421152, 23.299126], [4.238654, 1.421152, 31.233546], [4.238654, 1.421152, 39.167966], [4.238654, 1.421152, 0.000461], [1.396346, 4.213848, 23.298204], [1.396346, 4.213848, 31.232624], [1.396346, 4.213848, 39.167044], [4.238441, 4.214057, 23.300674], [4.238441, 4.214057, 31.235094], [4.238441, 4.214057, 39.169514], [4.238441, 4.214057, 0.002009], [0.001511, 0.001278, 25.28227], [0.001511, 0.001278, 33.21669], [0.001511, 0.001278, 41.15111], [2.815451, 2.816546, 25.28227], [2.815451, 2.816546, 33.21669], [2.815451, 2.816546, 41.15111], [1.396559, 1.420943, 27.267885], [1.396559, 1.420943, 35.202305], [1.396559, 1.420943, 43.136725], [4.238654, 1.421152, 27.265414], [4.238654, 1.421152, 35.199834], [4.238654, 1.421152, 43.134254], [1.396346, 4.213848, 27.266336], [1.396346, 4.213848, 35.200756], [1.396346, 4.213848, 43.135176], [4.238441, 4.214057, 27.263866], [4.238441, 4.214057, 35.198286], [4.238441, 4.214057, 43.132706], [5.633489, 5.633722, 21.31506], [5.633489, 5.633722, 29.24948], [5.633489, 5.633722, 37.1839], [5.633489, 5.633722, 45.11832], [2.819549, 2.818454, 29.24948], [2.819549, 2.818454, 37.1839], [2.819549, 2.818454, 45.11832], [-0.0, 0.0, 23.298665], [-0.0, 0.0, 31.233085], [-0.0, 0.0, 39.167505], [2.8175, 2.8175, 23.298665], [2.8175, 2.8175, 31.233085], [2.8175, 2.8175, 39.167505], [2.8175, 2.8175, -0.0], [-0.0, 0.0, 27.265875], [-0.0, 0.0, 35.200295], [-0.0, 0.0, 43.134715], [2.8175, 2.8175, 27.265875], [2.8175, 2.8175, 35.200295], [2.8175, 2.8175, 43.134715], [2.817523, 5.634973, 25.28227], [2.817523, 5.634973, 33.21669], [2.817523, 5.634973, 41.15111], [0.000217, 2.817504, 25.28227], [0.000217, 2.817504, 33.21669], [0.000217, 2.817504, 41.15111], [2.817477, 2.7e-05, 21.31506], [2.817477, 2.7e-05, 29.24948], [2.817477, 2.7e-05, 37.1839], [2.817477, 2.7e-05, 45.11832], [5.634783, 2.817496, 29.24948], [5.634783, 2.817496, 37.1839], [5.634783, 2.817496, 45.11832]]}, "structure_after_relaxing_A": {"symbols": ["O", "O", "O", "O", "O", "O", "O", "O", "O", "O", "O", "O", "O", "O", "O", "O", "O", "O", "O", "O", "O", "O", "O", "O", "O", "O", "O", "O", "O", "O", "O", "O", "O", "Ti", "Ti", "Ti", "Ti", "Ti", "Ti", "Ti", "Ti", "Ti", "Ti", "Ti", "Ba", "Ba", "Ba", "Ca", "Ca", "Ca", "Ba", "Ba", "Ca", "Ca", "Ca", "O", "O", "O", "O", "O", "O", "O", "O", "O", "O", "O", "O", "O", "O", "O", "O", "O", "O", "O", "O", "O", "O", "O", "O", "O", "O", "O", "O", "O", "O", "O", "O", "O", "O", "O", "O", "O", "O", "O", "Nb", "Nb", "Nb", "Nb", "Nb", "Nb", "Nb", "Nb", "Nb", "Nb", "Nb", "Nb", "Nb", "K", "K", "K", "Na", "Na", "Na", "K", "K", "K", "K", "Na", "Na", "Na"], "cell": [[5.635, 0.0, 0.0], [0.0, 5.635, 0.0], [0.0, 0.0, 47.101925]], "positions": [[1.334021, 1.410907, 47.077489], [1.348656, 1.468867, 7.610897], [1.409926, 1.473706, 15.378677], [4.23964, 1.422179, 7.752719], [4.304869, 1.432498, 15.486748], [1.369834, 4.207302, 0.022214], [1.39536, 4.212821, 7.749142], [1.43169, 4.203681, 15.514003], [4.286344, 4.166133, 7.890964], [4.321175, 4.209272, 15.644157], [0.046194, 5.57746, 1.944514], [0.079703, 0.147703, 9.688664], [0.073693, 0.176125, 17.451265], [2.652412, 2.763257, 1.937667], [2.666752, 2.739691, 9.688664], [2.863816, 2.741147, 17.452923], [1.336239, 1.41926, 3.982808], [1.348656, 1.468867, 11.76643], [1.387987, 1.484913, 19.515315], [4.232061, 1.370044, 3.876816], [4.23964, 1.422179, 11.624608], [4.322558, 1.450185, 19.411122], [1.411691, 4.154504, 3.899593], [1.39536, 4.212821, 11.628185], [1.411421, 4.183739, 19.384057], [4.271309, 4.104976, 3.769262], [4.286344, 4.166133, 11.486363], [4.342547, 4.20433, 19.256472], [5.560998, 5.450489, 5.81242], [5.555297, 5.487297, 13.564129], [2.944987, 2.873443, 5.822318], [2.968248, 2.895309, 13.564129], [3.011626, 2.888758, 21.335805], [0.101853, 0.080603, 47.046062], [0.0, 0.0, 7.750931], [5.524012, 5.633189, 15.516529], [2.8175, 2.8175, 7.750931], [2.673807, 2.818158, 15.500947], [0.010101, 0.147398, 3.868161], [0.0, 0.0, 11.626396], [5.513738, 0.034903, 19.377687], [2.858013, 2.920535, 3.889185], [2.8175, 2.8175, 11.626396], [2.636563, 2.824564, 19.397222], [2.84641, 0.040677, 1.943099], [2.825897, 5.626423, 9.688664], [2.752855, 5.628221, 17.480297], [0.189555, 3.09616, 1.967776], [0.056921, 2.760351, 9.688664], [5.326939, 2.739862, 17.432578], [2.814309, 0.031273, 5.823915], [2.809103, 0.008577, 13.564129], [5.626889, 2.98774, 5.843252], [5.578079, 2.874649, 13.564129], [5.441279, 2.985615, 21.084653], [1.287245, 1.521194, 23.153293], [1.396559, 1.420943, 31.231076], [1.392776, 1.455953, 39.154985], [4.141718, 1.263735, 23.278286], [4.238654, 1.421152, 31.233546], [4.245384, 1.462325, 39.166271], [4.201657, 1.391698, 0.028449], [1.545112, 4.295525, 23.294035], [1.396346, 4.213848, 31.232624], [1.402121, 4.242257, 39.168396], [4.420431, 4.02198, 23.380461], [4.238441, 4.214057, 31.235094], [4.224292, 4.248151, 39.176687], [4.247383, 4.168478, 0.089485], [0.055193, 0.064963, 25.277963], [0.001511, 0.001278, 33.21669], [0.007138, 0.016612, 41.14761], [2.778855, 2.768192, 25.275528], [2.815451, 2.816546, 33.21669], [2.79239, 2.806716, 41.146993], [1.409878, 1.440573, 27.302424], [1.396559, 1.420943, 35.202305], [1.386348, 1.409477, 43.154655], [4.263452, 1.462984, 27.263807], [4.238654, 1.421152, 35.199834], [4.208975, 1.37917, 43.133806], [1.404233, 4.233832, 27.261894], [1.396346, 4.213848, 35.200756], [1.405774, 4.198122, 43.127648], [4.232203, 4.252124, 27.219332], [4.238441, 4.214057, 35.198286], [4.254148, 4.171877, 43.103129], [5.591134, 5.442296, 21.35092], [5.628433, 0.027041, 29.24408], [5.633489, 5.633722, 37.1839], [5.609569, 5.558153, 45.1159], [2.838585, 2.834983, 29.250125], [2.819549, 2.818454, 37.1839], [2.797877, 2.826636, 45.107846], [5.621786, 0.106392, 23.278337], [0.0, 0.0, 31.233085], [0.001657, 5.521224, 39.191988], [2.829592, 2.929269, 23.290916], [2.8175, 2.8175, 31.233085], [2.819417, 2.707978, 39.144256], [2.916214, 2.854116, 47.027886], [0.009306, 5.505632, 27.257558], [0.0, 0.0, 35.200295], [0.007853, 0.132047, 43.180104], [2.823019, 2.690037, 27.26434], [2.8175, 2.8175, 35.200295], [2.836154, 2.940678, 43.083778], [2.829486, 5.622294, 25.293101], [2.817523, 5.634973, 33.21669], [2.819337, 0.008779, 41.14755], [0.011424, 2.769367, 25.301405], [0.000217, 2.817504, 33.21669], [0.035041, 2.815175, 41.146], [2.7781, 0.045179, 21.275247], [2.822043, 5.599624, 29.256498], [2.817477, 2.7e-05, 37.1839], [2.839048, 0.03967, 45.115621], [5.632252, 2.677045, 29.274732], [5.634783, 2.817496, 37.1839], [0.157392, 3.030866, 45.150351]]}}, "run_times": ["r²SCAN relaxation of a strained layer in the DFT code, 4 runs (20 atoms): 40 to 45 s each on 16 vCPUs (Intel Xeon).", "r²SCAN bands and permittivity of a strained layer in the DFT code, 2 runs (20 atoms): 60 to 189 s each on 16 vCPUs (AMD EPYC, Intel Xeon).", "r²SCAN, HSE06, dielectric-dependent hybrid and spin–orbit levels of a strained layer in the DFT code, 2 runs (20 atoms): 122 to 147 s each on 16 vCPUs (Intel Xeon).", "r²SCAN relaxation of the superlattice (120 atoms): 365 s on 16 vCPUs (Intel Xeon).", "r²SCAN relaxation of the superlattice (120 atoms): 115 s on 16 vCPUs (AMD EPYC)."]}